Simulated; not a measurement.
{"formula": "Y10Sb3Te3", "space_group": "P-62m", "property": "magnetic ground state among collinear orders", "method": {"name": "r²SCAN+rVV10", "program": "dft", "known_error": "On metals with no moment on V to Ni or in an f shell in our tests, it told rightly whether a magnet has a net moment or is an antiferromagnet in 4 of 7, gave moments to 7 of 18 that have no magnetic order, and made weak magnets' moments several times too large. Its competing phases and elements may have used any of our builds. Put on one zero, their energies agreed within 0.13 meV per atom in nine of ten, but about one magnetic run in fifty ended in another state."}, "notes": ["The moments are spins alone, and a site's is that within a sphere whose radius is about 0.4 of its atom's shortest bond.", "A label such as Y3 counts that element's sites, in the structure's order.", "The values with spin–orbit coupling rest on a further run, with no atom moved and the spins started along c. All the others leave it out."], "caution": "Some of these results are doubtful; see the notes after them.", "structure": {"cell": {"a": 8.997, "c": 6.191}, "sites": [["Y", "3f", 0.252, 0, 0], ["Y", "3g", 0.7473, 0, 0.5], ["Y", "4h", "1/3", "2/3", 0.2491], ["Sb", "3f", 0.6144, 0, 0], ["Te", "3g", 0.3843, 0, 0.5]], "relaxed_in": "r²SCAN+rVV10", "starting_structure": "a calculated one from the Alexandria database"}, "values": {"magnetic_order": "antiferromagnetic", "kind_of_order_is_decided_in_this_method": true, "net_moment_μB_per_formula_unit": 0.0, "site_moments_μB": {"Y3": [0.19, -0.19]}, "with_spin_orbit": {"sizes_of_spin_moments_μB": {"Y": {"from": 0.0, "to": 0.19}}}, "without_it_on_the_same_k_points": {"sizes_of_spin_moments_μB": {"Y": {"from": 0.0, "to": 0.19}}}, "list_of_orders": [{"order": "the ground state's order (spins opposed in all of the Y3–Y3 pairs at 3.09 Å, none at 3.12 Å, all at 5.19 Å and half at 6.04 Å)", "energy_meV_per_magnetic_atom": -14.4}, {"order": "spins opposed in all of the Y3–Y3 pairs at 3.09 Å, none at 3.12 Å, 2/3 at 5.19 Å and half at 6.04 Å", "energy_meV_per_magnetic_atom": -12.9}, {"order": "spins opposed in all of the Y3–Y3 pairs at 3.09 Å, none at 3.12 Å, 1/3 at 5.19 Å and half at 6.04 Å", "energy_meV_per_magnetic_atom": -11.5}, {"order": "spins opposed in all of the Y3–Y3 pairs at 3.09 Å, none at 3.12 Å, none at 5.19 Å and half at 6.04 Å", "energy_meV_per_magnetic_atom": -8.5}, {"order": "parallel spins", "energy_meV_per_magnetic_atom": 0}]}, "ground_state": {"method": "r²SCAN+rVV10", "program": "dft", "energy_above_hull_meV_per_atom": 39}, "notes_on_the_results": {"notes": ["By their coarse meshes of k-points, the list's energies can be several meV off.", "Spins are opposed in all of the Y3–Y3 pairs at 3.08 Å and in none at 3.11 Å. The pairs that Te bridges at over 140° are Y–Te–Y at 6.05 Å (142°), all opposed. DFT often gives a metal weak moments that the real one lacks, so this one's may not be real.", "This is the lowest state found from 18 collinear starts. The list's distances and energies, per magnetic atom, are from rougher runs with fewer k-points, on the structure relaxed from parallel spins. With the two compared states relaxed and with the full k-points, this state lies 14.8 meV per magnetic atom below parallel spins. The list leaves out further states, from +1.5 up. The atoms that count as magnetic here are 2/5 of the Y."]}}